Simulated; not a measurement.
{"property": "core-level binding energies and their shifts (XPS)", "surface": "bare W(110)", "species": "What this step leaves on the surface.", "step": "Further dissociation, on bare W(110): first MoO₂Cl₂ dissociates at its bond to Cl; and in this step the fragment gives Cl to the face", "equation": "MoO₂Cl* → MoO₂* + Cl*", "notation": "A star marks what is bound to the surface.", "molecules": ["MoO₂Cl₂, dichlorodioxomolybdenum"], "structure_from": "r²SCAN+rVV10 in our DFT code relaxed it, after a search with a learned potential. Nothing here shows that the step occurs, and the product may have lower forms.", "series": ["Core levels after a step on several surfaces: first MoO₂Cl₂ dissociates at its bond to Cl; and in this step the fragment gives Cl to the face, changing the surface", "Core levels after a step on bare W(110): first a precursor of Mo dissociates at its bond to Cl; and in this step the fragment gives Cl to the face, changing the rest of the precursor", "Core levels after a step on bare W(110): MoO₂Cl₂ loses one Cl after another, the first as it arrives from the gas, changing the number of ligands already lost"], "slab": "The slab was cut from the bulk crystal, with 4 atomic layers. The lowest 2 are held at the bulk's places. Here its cell has 64 W, Mo, 2 O and 2 Cl in all, on 1.13 nm², which makes 0.88 of the added species per nm².", "definition": "A binding energy is the energy that takes one electron out of that atom's core shell, with the other electrons relaxed and the nuclei held, as in the main line of an X-ray photoelectron spectrum (XPS). It counts from the Fermi level. For a shift from a gas, the clean face's work function is added. A shift is this line less the other, so that a positive one is a higher binding energy. Its initial-state part is the change in the depth of the shell's Kohn–Sham level without a hole, and its final-state part is the rest, which is negative where the hole is better screened. Satellites, multiplets and vibrations are left out.", "method": "Plane-wave PAW DFT in VASP 6.6.1, in r²SCAN, RPBE and PBEsol, all on that one structure, with a cutoff of 450 eV, real-space projectors, Gaussian smearing of 0.15 eV, a Γ-centred 3×3 mesh, and the Coulomb kernel cut off across the vacuum. The PAW files are W_sv_GW, Mo_sv, O and Cl_GW. Each energy is the difference of two self-consistent total energies, with and without the hole (ΔSCF). The hole is spherical and has no spin, and the rest of the core is frozen. The runs have no spin. The electron goes to the Fermi level. Our own classical correction, for a charge and its mirror image with the calculated dipole, takes out the repulsion of the hole's periodic images. Charges are Bader's, from critic2, and count the hole's own. They're only a rough guide to a shift, since a hole makes its atom's basin swell, and the border between two atoms of one element moves easily. So a species' gain of Bader electrons overstates what the hole draws from the slab, most of all where its atom is bonded to the surface. A bond here is a distance within about 0.4 Å of the sum of two covalent radii.", "scale": "The calculation gives only differences, so each functional is made to match one measured line of each element, which no shift depends on: Mo 3d5/2 at 227.9 eV from the Fermi level in molybdenum (as given by the X-Ray Data Booklet); Cl 2p3/2 at 207.39 eV in HCl gas (as given by Beach, 1985); O 1s at 539.9 eV in H2O gas (as given by Ozaki et al., 2016); W 4f7/2 at 31.4 eV from the Fermi level in tungsten (as given by the X-Ray Data Booklet).", "known_errors": "Our lab check was on faces of metals, clean and with atoms or small molecules. r²SCAN missed 19 measured shifts of the substrate's own top atoms by 0.07 eV on average, or 20% of their mean size (RPBE by 0.06 eV and PBEsol by 0.06 eV), and by 0.1 at most, and had the right sign in 15 of the 15 of 0.2 eV or more. It missed 34 binding energies by 0.20 eV on average, or 0.05% (RPBE by 0.26 eV and PBEsol by 0.27 eV), and by 0.7 at most. In a change of those from one species or surface to another it missed by 0.29 eV, or 23% of the changes' mean size. That met our own marks. It had no case like this one, with such a species on this sort of substrate, so these values' errors may be larger. A transition metal's own line in a compound is less sure: r²SCAN missed 6 measured shifts of Ti, Cr, Fe and Co between gases by 0.45 eV on average, or 18% (HSE06 by 0.30 eV). The scale of Mo is set in a metallic crystal, and carries over to other materials less well. On such scales r²SCAN's binding energies of gases were off from measurements by -0.1 to +0.1 eV for Sn, -1.2 to -0.3 eV for Ti, -1.1 to -0.3 eV for Cr, +0.3 to +0.4 eV for Fe and +0.2 to +0.9 eV for Co (at most 0.3%), and no other element was tested. A distance between such a line and another element's has that error too, and shifts between like compounds should be surer. On the molecules by which we chose the PAW files, r²SCAN's shifts differed on average from those of all-electron PySCF, whose whole core relaxes, by 0.17 eV for Mo (3%; 4 molecules; 0.04 eV in the final-state part alone), 0.09 eV for Cl (3%; 7 molecules; 0.03 eV in the final-state part alone), 0.03 eV for O (2%; 8 molecules; 0.05 eV in the final-state part alone) and 0.07 eV for W (1%; 4 molecules; 0.03 eV in the final-state part alone). In tests on Al, Cu or Ru, a line moved by 0.02 eV on average and 0.07 at most with the holes twice as far apart, at the same coverage (6 holes, in PBEsol); by 0.01 eV on average and 0.02 at most with a finer k-mesh (6 holes, in PBEsol); by 0.04 eV on average and 0.14 at most with a cutoff of 600 eV and exact projectors (6 holes, in r²SCAN). At the top of a tall species the holes' distance moved one by 0.11 eV. No thicker slab of a metal was tested. No shift of a surface species from a free molecule was checked against measurements, and such a one also has the error of the face's vacuum level. The lines are for this coverage, and include the field of the species in the other cells. In three PBEsol tests outside metals, a quarter of the coverage moved a line by 0.14 to 0.37 eV, or 14 to 27% of the species' change to the vacuum level. A line also depends on its structure: bonds 0.02 Å shorter moved one molecule's Hf 4f by 0.22 eV.", "substrate": {"about": "Its own lines are of a hole in a supercell of 64 atoms of the bulk crystal, at the slab's calculated lattice. The scales' crystals have lattices of their own, so even a pure metal's line can differ a little from the one that sets its scale.", "binding_energy_eV": {"W 4f7/2": {"r²SCAN": 31.39, "RPBE": 31.39, "PBEsol": 31.39}}, "clean_face's_work_function_eV": {"r²SCAN": 4.92, "RPBE": 4.68, "PBEsol": 4.92}, "work_function_with_the_species_in_r²SCAN_eV": 4.15}, "lines": [{"line": "Mo 3d5/2", "atom": "Mo1", "which_is": "Mo in MoO2, bonded to 2 O, and to 3 W of the surface", "atoms_like_it_with_itself": 1, "bond_lengths_ang": {"O": [2.17, 2.2], "surface W": [2.42, 2.45, 2.78]}, "height_over_the_clean_face's_outermost_heavy_atom_ang": 1.8, "binding_energy_eV": {"r²SCAN": 227.3, "RPBE": 227.31, "PBEsol": 227.34}, "shifts": [{"from": "free MoO2Cl2's Mo bonded to 2 O and 2 Cl", "eV": {"r²SCAN": -7.39, "RPBE": -7.16, "PBEsol": -6.88}, "initial-state_part_in_r²SCAN_eV": -3.32, "final-state_part_in_r²SCAN_eV": -4.07}], "in_r²SCAN": {"bader_charge_without_and_with_the_hole_e": [0.42, 0.11], "species'_gain_of_bader_electrons_with_the_hole": 1.26, "correction_for_the_hole's_images_already_included_eV": 0.0}}, {"line": "Cl 2p3/2", "atom": "Cl2", "which_is": "Cl, bonded to 3 W of the surface", "atoms_like_it_with_itself": 2, "bond_lengths_ang": {"surface W": [2.52, 2.57, 2.58]}, "height_over_the_clean_face's_outermost_heavy_atom_ang": 2.0, "binding_energy_eV": {"r²SCAN": 199.63, "RPBE": 199.66, "PBEsol": 199.69}, "shifts": [{"from": "free MoO2Cl2's Cl bonded to Mo", "eV": {"r²SCAN": -2.0, "RPBE": -2.08, "PBEsol": -1.97}, "initial-state_part_in_r²SCAN_eV": 0.86, "final-state_part_in_r²SCAN_eV": -2.86}], "in_r²SCAN": {"bader_charge_without_and_with_the_hole_e": [-0.62, -0.11], "species'_gain_of_bader_electrons_with_the_hole": 0.54, "range_of_the_like_atoms'_initial-state_shifts_from_this_one_eV": [0.0, 0.09], "correction_for_the_hole's_images_already_included_eV": -0.01}}, {"line": "O 1s", "atom": "O3", "which_is": "O in MoO2, bonded to Mo, and to 3 W of the surface", "atoms_like_it_with_itself": 2, "bond_lengths_ang": {"Mo": [2.17], "surface W": [2.1, 2.13, 2.19]}, "height_over_the_clean_face's_outermost_heavy_atom_ang": 1.4, "binding_energy_eV": {"r²SCAN": 530.86, "RPBE": 530.96, "PBEsol": 531.18}, "shifts": [{"from": "free MoO2Cl2's O bonded to Mo", "eV": {"r²SCAN": -2.61, "RPBE": -2.61, "PBEsol": -2.36}, "initial-state_part_in_r²SCAN_eV": 0.19, "final-state_part_in_r²SCAN_eV": -2.8}], "in_r²SCAN": {"bader_charge_without_and_with_the_hole_e": [-1.19, -0.8], "species'_gain_of_bader_electrons_with_the_hole": 0.75, "range_of_the_like_atoms'_initial-state_shifts_from_this_one_eV": [0.0, 0.14], "correction_for_the_hole's_images_already_included_eV": 0.0}}, {"line": "W 4f7/2", "atom": "W4", "which_is": "surface W bonded to 10 W, and to O and Mo of the species", "atoms_like_it_with_itself": 3, "bond_lengths_ang": {"W": "2.67 to 3.24", "species O": [2.14], "species Mo": [2.42]}, "height_over_the_clean_face's_outermost_heavy_atom_ang": 0.0, "binding_energy_eV": {"r²SCAN": 31.25, "RPBE": 31.26, "PBEsol": 31.26}, "shifts": [{"from": "the substrate's own line", "eV": {"r²SCAN": -0.14, "RPBE": -0.13, "PBEsol": -0.13}, "initial-state_part_in_r²SCAN_eV": -0.12, "final-state_part_in_r²SCAN_eV": -0.02}], "in_r²SCAN": {"bader_charge_without_and_with_the_hole_e": [0.3, -0.29], "range_of_the_like_atoms'_initial-state_shifts_from_this_one_eV": [-0.02, 0.28], "correction_for_the_hole's_images_already_included_eV": 0.0}}, {"line": "W 4f7/2", "atom": "W5", "which_is": "surface W bonded to 10 W, and to O and Cl of the species", "atoms_like_it_with_itself": 1, "bond_lengths_ang": {"W": "2.64 to 3.25", "species O": [2.19], "species Cl": [2.52]}, "height_over_the_clean_face's_outermost_heavy_atom_ang": 0.1, "binding_energy_eV": {"r²SCAN": 31.65, "RPBE": 31.64, "PBEsol": 31.65}, "shifts": [{"from": "the substrate's own line", "eV": {"r²SCAN": 0.26, "RPBE": 0.25, "PBEsol": 0.26}, "initial-state_part_in_r²SCAN_eV": 0.4, "final-state_part_in_r²SCAN_eV": -0.14}], "in_r²SCAN": {"bader_charge_without_and_with_the_hole_e": [0.41, -0.13], "correction_for_the_hole's_images_already_included_eV": 0.0}}, {"line": "W 4f7/2", "atom": "W6", "which_is": "surface W bonded to 10 W, and to Cl of the species", "atoms_like_it_with_itself": 5, "bond_lengths_ang": {"W": "2.66 to 3.16", "species Cl": [2.57]}, "height_over_the_clean_face's_outermost_heavy_atom_ang": 0.0, "binding_energy_eV": {"r²SCAN": 31.16, "RPBE": 31.16, "PBEsol": 31.17}, "shifts": [{"from": "the substrate's own line", "eV": {"r²SCAN": -0.24, "RPBE": -0.24, "PBEsol": -0.22}, "initial-state_part_in_r²SCAN_eV": 0.0, "final-state_part_in_r²SCAN_eV": -0.24}], "in_r²SCAN": {"bader_charge_without_and_with_the_hole_e": [0.11, -0.45], "range_of_the_like_atoms'_initial-state_shifts_from_this_one_eV": [-0.04, 0.1], "correction_for_the_hole's_images_already_included_eV": 0.0}}, {"line": "W 4f7/2", "atom": "W7", "which_is": "surface W bonded to 10 W, and to O of the species", "atoms_like_it_with_itself": 2, "bond_lengths_ang": {"W": "2.67 to 3.20", "species O": [2.13]}, "height_over_the_clean_face's_outermost_heavy_atom_ang": 0.1, "binding_energy_eV": {"r²SCAN": 31.42, "RPBE": 31.41, "PBEsol": 31.42}, "shifts": [{"from": "the substrate's own line", "eV": {"r²SCAN": 0.03, "RPBE": 0.02, "PBEsol": 0.03}, "initial-state_part_in_r²SCAN_eV": 0.17, "final-state_part_in_r²SCAN_eV": -0.14}], "in_r²SCAN": {"bader_charge_without_and_with_the_hole_e": [0.29, -0.28], "range_of_the_like_atoms'_initial-state_shifts_from_this_one_eV": [0.0, 0.23], "correction_for_the_hole's_images_already_included_eV": 0.0}}], "agreement_of_the_functionals": {"shifts_whose_sign_they_agree_on": 6, "shifts_whose_sign_they_disagree_on": 0, "other_shifts_within_0.1_eV_of_zero_in_one_or_more": 1, "their_mean_span": "0.13 eV, or 7% of the shifts' mean size"}, "clean_face's_top_atoms'_binding_energies_in_r²SCAN_eV": ["W bonded to 10 W, 0.0 Å deep: 31.16", "W bonded to 14 W, 2.2 Å deep: 31.40"], "structure": {"about": "In Å, with z along the outward normal. The atoms with lines are numbered, and the rest of the species and the slab's nearest atoms follow.", "cell_ang": [[10.951, 0.0, 0.0], [-3.65, 10.325, 0.0], [0.0, 0.0, 19.0]], "atoms": ["Mo1 0.00 0.00 0.00", "Cl2 -1.40 4.87 0.17", "O3 -0.34 2.11 -0.38", "W4 -1.03 -1.23 -1.82", "W5 0.02 3.86 -1.65", "W6 -0.87 6.45 -1.79", "W7 -1.84 1.36 -1.69", "O 0.28 -2.15 -0.40", "Cl 3.97 3.03 0.10", "W -0.07 -3.75 -1.69", "W 0.97 1.32 -1.82", "W 1.80 -1.27 -1.69", "W 2.65 3.97 -1.79", "W 3.65 1.29 -1.77", "W 5.50 3.95 -1.76", "W -2.86 4.00 -1.78", "W 1.80 6.49 -1.81", "W -1.85 5.21 -3.94", "W -3.71 -1.23 -1.80", "W -4.50 1.33 -1.80", "W -1.87 -2.56 -3.98", "W -0.03 0.05 -3.97", "W -0.04 7.81 -3.97", "W -0.93 2.64 -3.92", "W -2.77 0.05 -3.97", "W 0.88 5.22 -3.96", "W -2.78 -3.81 -1.83", "W 0.88 -2.53 -3.93", "W 0.85 9.08 -1.80", "W -3.67 2.63 -3.95", "W 1.81 2.66 -3.97"]}, "run_times": ["the ground state of a slab in VASP, in PBEsol and then RPBE and then r²SCAN (69 atoms): 3,320 s on 16 vCPUs (Intel Xeon).", "a core hole of a slab in VASP, in PBEsol and then RPBE and then r²SCAN, 7 runs (69 atoms): 4,573 to 13,606 s each on 16 vCPUs (AMD EPYC, Intel Xeon)."]}